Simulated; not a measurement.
{"formula": "UO2(OH)2", "space_group": "Pbca", "property": "spin–orbit splittings at the band edges", "method": {"name": "r²SCAN with spin–orbit coupling", "program": "dft", "known_error": "In our tests on 11 semiconductors with no atom heavier than tellurium, r²SCAN's split-off energies were typically 5% under the measured ones (in Carrier and Wei, arXiv:cond-mat/0403409), while its gaps are usually too narrow, and its spin splittings have had only one test against measurement (Sakano et al., arXiv:1205.3005)."}, "notes": ["The bands, and so the gap, were made self-consistent with spin–orbit coupling, with no atom moved.", "The crystal has an inversion, which with time reversal keeps every level twofold, so no band's spins are split.", "Coordinates of k are in the reciprocal axes of the conventional cell.", "The remaining notes are on the crystal's structure and ground state.", "Where empty 5f levels set the gap, that in r²SCAN+rVV10 can be far narrower than a hybrid functional's, and we haven't tested it against measurement.", "With spin–orbit coupling a gap in r²SCAN+rVV10 is usually too narrow, so it needn't be nearer the real one than the gap without."], "caution": "The crystal's structure or ground state is in some doubt; see the notes after the results.", "values": {"r²SCAN_gap_without_the_coupling_eV": 2.92, "r²SCAN_gap_with_the_coupling_eV": 2.43, "valence_top_at": "zone-boundary point k = (0.5, 0.5, 0.5)", "conduction_bottom_at": "Γ", "valence_spin_splitting_meV": 0, "valence_spin_splitting_coefficient_α_eV_Å": 0, "conduction_spin_splitting_meV": 0, "conduction_spin_splitting_coefficient_α_eV_Å": 0}, "structure": {"cell": {"a": 5.631, "b": 6.169, "c": 9.836}, "sites": [["U", "4a", 0, 0, 0], ["O", "8c", 0.146, 0.036, 0.1615], ["O", "8c", 0.1823, 0.1986, 0.4189], ["H", "8c", 0.1534, 0.1634, 0.323]], "relaxed_in": "r²SCAN+rVV10", "starting_structure": "a calculated one from the Materials Project"}, "ground_state": {"method": "r²SCAN+rVV10", "program": "dft", "energy_above_hull_meV_per_atom": 13, "magnetic_order": "none"}, "notes_on_the_results": {"notes": ["Without the coupling, neither edge is a threefold level that lies clear of the other bands, so no split-off energy is given.", "The remaining notes are on the crystal's structure and ground state.", "The crystal lies 13 meV per atom above another structure of this formula, one from the Materials Project in space group Cmce."]}, "run_times": {"this_property": ["r²SCAN single point (28 atoms, 36 k-points): 14 s on 4 vCPUs (AMD EPYC).", "r²SCAN single point (28 atoms, 120 k-points): 11 s on 16 vCPUs (AMD EPYC).", "r²SCAN single point with band energies, 2 runs (28 atoms, 36 k-points): 9 s (bands at 26 k-points) and 30 s (bands at 66 k-points) on 16 vCPUs (AMD EPYC).", "r²SCAN+SOC single point with band energies (28 atoms, 36 k-points, with a search for the band edges over many further k-points): 19 s on 16 vCPUs (AMD EPYC).", "Together these used 19 vCPU-minutes."]}}